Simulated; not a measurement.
{"material": "amorphous SiO₂/largely crystalline HfO₂ with an oxide layer of 75% Mg and 25% Ca", "family": "dipole layers between amorphous silica and largely crystalline hafnia", "design": {"dopant": "Mg", "codopant": "Ca", "share": 25}, "added_cations_1e14_per_cm2": {"Ca": 1.81, "Mg": 5.44}, "method": "Learned potentials made this structure. NEP89 quenched the two films, and PET-MAD relaxed them, and then, with every mass set to 25 u, melted the middle of the stack at 5000 K, held it at 3200 K for 4.5 ps, cooled it to 1400 K in 9 ps and then to 100 K, and relaxed it. r²SCAN at 500 eV (PAW, Γ point, dipole correction) then relaxed it for up to 12 steps, towards 0.12 eV/Å. Atoms tagged 0 stayed where the potentials put them, and those tagged 2 moved as one body. The undoped stacks' and crystalline oxides' values were calculated beforehand in the DFT code, with the same PAW files. A threshold shift is the vacuum step of a blank, which is the same stack with a layer of HfO₂, less this stack's.", "check_against_measurements": "This method missed its check: for six elements, differences between mean shifts were 0.32 V off, where 0.25 was allowed and predicting no change gives 0.44. That supports a large change's direction, and not its size. The other quantities are unchecked. No measured shift was compared for Ca.", "limits": "There is no silicon channel, gate metal or fixed charge, and the layer was put at the interface by hand. The potentials have no explicit long-range electrostatics. PET-MAD's energies favour large dipoles more than r²SCAN's do, so it probably exaggerates differences between layers. The slab's free faces can set its gap. The melt's height is fixed by an assumed volume for each oxide, which the added thickness mostly repeats.", "note": "This is one small glass. Its step scatters from glass to glass by 0.6 to 1.2 V, depending on the layer, so only the mean of many is a prediction. A state's shares are as the DFT code divides it among the atoms, and another division would give other shares.", "zero_of_the_shifts": "The blank only adds HfO₂ to HfO₂, which should shift nothing, yet its vacuum step lies 0.26 ± 0.05 V from that of the stack with no layer, for an unknown cause. So the zero of these shifts is unsure by about that much, and those from the blank were mostly more negative than the measured ones.", "threshold_shift_of_all_cells_V": {"mean": -0.391, "standard_error": 0.074, "cells": 128, "mean_from_the_stack_with_no_layer": -0.126}, "r2SCAN": {"vacuum_step_hafnia_less_silica_eV": -0.447, "slab_gap_eV": 4.209, "highest_filled_state_shares": {"O": 0.94, "Si": 0.01, "Hf": 0.03, "Ca": 0.01, "Mg": 0.01}, "lowest_empty_state_shares": {"O": 0.64, "Si": 0.28, "Hf": 0.02, "Ca": 0.01, "Mg": 0.04}, "threshold_shift_V": -0.349, "largest_force_left_eV_per_angstrom": 0.074, "dopants": {"Ca": {"effective_coordination_number": 4.57, "oxygen_bond_angstrom": 2.345, "share_of_its_oxygens_on_Si": 0.5, "share_of_its_oxygens_on_Hf": 0.5}, "Mg": {"effective_coordination_number": 4.25, "oxygen_bond_angstrom": 2.035, "share_of_its_oxygens_on_Si": 0.45, "share_of_its_oxygens_on_Hf": 0.7}}, "Si_O_Si_bridges": 43, "oxygens_on_one_Si": 10, "O_O_bonds": 0}, "structure_from_the_learned_potentials": {"cell_angstrom": [10.5, 10.5, 28.0], "elements": "O Si O O Si O O O Si O O O Si Si O O Si O O Si Si Si O O O O O O O Si Si O O Si O Si Si O Si O O O O O O O Si O O Si O Si O Si O Si O O O Si O O O Si O O Si Si O O O O O O Hf O O Hf O Hf O Hf O O Hf O O O O O O Hf O O Hf Hf O O Hf O Hf O O O O O O Hf Hf Hf O Hf O Hf Hf O Hf O O O O Hf O O O Hf Hf O O Hf O O O Hf O O Hf O O O Hf O O O O Ca Mg O Mg O Mg O Mg Ca Mg O O O O Mg", "tags": "1110100111100111100000000110110111001101000010001111101001101001000010112221222212112121221121211111221121111122211211221122122112221211122212211111111111111111", "positions_angstrom": [[10.218, 10.398, 12.567], [6.7, 2.47, 15.976], [5.905, 6.11, 9.092], [5.727, 4.44, 7.259], [2.722, 7.865, 11.034], [9.86, 3.636, 5.859], [4.069, 10.345, 7.597], [7.379, 7.927, 10.278], [0.364, 1.229, 11.924], [7.53, 4.438, 9.825], [8.15, 8.662, 12.706], [3.89, 1.062, 5.255], [5.192, 7.603, 6.043], [5.867, 1.143, 11.084], [10.227, 2.504, 12.662], [3.168, 5.636, 8.986], [1.52, 5.873, 9.169], [2.062, 2.992, 5.608], [9.553, 6.292, 6.017], [6.739, 4.906, 8.416], [4.602, 10.347, 6.052], [10.162, 10.208, 6.485], [0.714, 2.523, 7.795], [4.682, 3.587, 5.171], [3.867, 2.398, 7.514], [2.883, 7.307, 12.556], [1.976, 1.269, 12.204], [0.279, 1.008, 5.687], [9.149, 2.652, 9.188], [8.495, 8.618, 9.334], [3.622, 2.554, 5.894], [0.263, 4.793, 9.446], [4.442, 0.657, 11.892], [6.884, 8.729, 11.616], [6.201, 0.14, 6.22], [4.479, 6.776, 8.887], [9.706, 8.918, 12.116], [0.342, 1.226, 10.297], [4.22, 1.172, 8.539], [3.049, 1.07, 9.682], [7.399, 4.626, 5.283], [4.439, 8.884, 5.345], [8.222, 4.952, 7.73], [5.248, 6.187, 5.248], [5.552, 1.323, 9.45], [1.017, 6.368, 7.724], [5.783, 4.693, 5.666], [9.318, 7.638, 8.352], [10.446, 7.697, 12.844], [10.174, 4.146, 12.829], [2.422, 9.454, 11.14], [2.969, 0.475, 11.191], [9.045, 4.854, 13.781], [8.778, 4.847, 6.183], [6.778, 10.304, 11.229], [7.301, 9.563, 6.722], [8.658, 9.953, 5.944], [8.068, 2.543, 16.904], [5.63, 7.997, 12.186], [10.303, 7.266, 7.108], [6.376, 2.429, 11.803], [10.142, 0.188, 8.039], [4.367, 7.405, 7.413], [9.227, 4.16, 9.828], [7.586, 9.566, 8.325], [0.325, 8.695, 6.454], [10.347, 1.604, 8.806], [0.586, 2.57, 6.18], [9.38, 4.469, 11.421], [6.732, 8.081, 6.32], [9.572, 9.098, 10.474], [4.047, 7.796, 10.055], [8.717, 9.484, 20.815], [5.217, 6.762, 21.014], [1.718, 8.236, 22.4], [7.006, 5.52, 19.114], [3.459, 1.84, 22.824], [10.464, 0.399, 21.294], [5.21, 4.232, 20.817], [10.464, 5.648, 21.301], [3.446, 5.467, 19.117], [5.219, 8.235, 22.404], [10.263, 2.739, 18.599], [3.341, 1.918, 15.037], [6.965, 0.398, 21.301], [4.917, 0.255, 17.011], [6.963, 1.837, 22.829], [8.735, 5.141, 17.075], [10.467, 9.531, 22.767], [1.715, 6.761, 21.012], [5.253, 5.763, 17.118], [8.505, 3.836, 18.73], [1.714, 1.512, 21.008], [6.45, 1.192, 15.054], [8.711, 2.984, 22.405], [1.867, 9.542, 18.663], [3.436, 0.278, 19.193], [6.784, 2.991, 19.096], [5.232, 4.132, 18.694], [1.71, 0.289, 17.099], [1.712, 2.983, 22.401], [6.97, 9.531, 22.777], [1.734, 5.311, 17.162], [6.662, 8.567, 17.777], [3.467, 7.091, 22.824], [6.942, 3.745, 14.967], [7.012, 0.132, 19.225], [3.25, 6.688, 17.347], [10.404, 1.452, 17.018], [10.479, 6.442, 17.313], [10.464, 1.836, 22.825], [3.465, 5.648, 21.299], [8.716, 6.762, 21.013], [3.443, 1.632, 17.041], [1.663, 3.957, 18.652], [8.714, 1.514, 21.012], [7.232, 6.695, 17.323], [3.767, 8.352, 18.342], [3.469, 9.534, 22.775], [10.468, 7.089, 22.828], [10.278, 2.48, 15.363], [8.616, 9.546, 18.617], [5.222, 9.482, 20.819], [5.215, 1.51, 21.015], [1.706, 2.79, 16.955], [8.718, 8.235, 22.402], [6.964, 5.647, 21.302], [10.499, 5.292, 19.145], [8.997, 7.628, 18.102], [3.464, 0.398, 21.298], [6.955, 4.28, 22.778], [1.721, 9.483, 20.814], [3.547, 2.951, 18.672], [5.211, 2.986, 22.403], [9.009, 10.415, 16.89], [10.48, 10.37, 19.125], [5.222, 9.755, 18.646], [8.706, 4.234, 20.82], [6.969, 7.088, 22.829], [1.712, 4.232, 20.818], [4.534, 7.469, 13.788], [10.457, 4.28, 22.774], [3.46, 4.283, 22.775], [5.311, 3.041, 16.758], [3.214, 6.825, 15.322], [6.96, 9.575, 15.586], [8.873, 3.879, 15.488], [5.41, 5.698, 13.765], [4.692, 0.682, 14.219], [1.503, 7.033, 10.327], [9.022, 6.915, 14.192], [0.056, 6.689, 15.386], [5.328, 4.751, 15.399], [6.934, 4.357, 12.619], [1.622, 2.987, 14.84], [1.125, 4.57, 13.423], [4.986, 9.249, 14.518], [1.4, 7.803, 17.807], [7.537, 7.255, 15.465], [1.422, 6.598, 13.923]]}, "structure_after_r2SCAN": {"cell_angstrom": [10.5, 10.5, 28.0], "elements": "O Si O O Si O O O Si O O O Si Si O O Si O O Si Si Si O O O O O O O Si Si O O Si O Si Si O Si O O O O O O O Si O O Si O Si O Si O Si O O O Si O O O Si O O Si Si O O O O O O Hf O O Hf O Hf O Hf O O Hf O O O O O O Hf O O Hf Hf O O Hf O Hf O O O O O O Hf Hf Hf O Hf O Hf Hf O Hf O O O O Hf O O O Hf Hf O O Hf O O O Hf O O Hf O O O Hf O O O O Ca Mg O Mg O Mg O Mg Ca Mg O O O O Mg", "tags": "1110100111100111100000000110110111001101000010001111101001101001000010112221222212112121221121211111221121111122211211221122122112221211122212211111111111111111", "positions_angstrom": [[10.185, 10.418, 12.567], [6.615, 2.31, 15.92], [5.909, 6.119, 9.074], [5.727, 4.44, 7.259], [2.693, 7.908, 10.958], [9.86, 3.636, 5.859], [4.069, 10.345, 7.597], [7.475, 7.799, 10.25], [0.325, 1.239, 11.887], [7.489, 4.378, 9.796], [8.134, 8.671, 12.684], [3.89, 1.062, 5.255], [5.192, 7.603, 6.043], [5.831, 0.992, 11.072], [10.124, 2.537, 12.495], [3.178, 5.633, 8.988], [1.523, 5.856, 9.154], [2.062, 2.992, 5.608], [9.553, 6.292, 6.017], [6.739, 4.906, 8.416], [4.602, 10.347, 6.052], [10.162, 10.208, 6.485], [0.714, 2.523, 7.795], [4.682, 3.587, 5.171], [3.867, 2.398, 7.514], [2.891, 7.33, 12.455], [1.929, 1.29, 12.182], [0.279, 1.008, 5.687], [9.144, 2.645, 9.171], [8.496, 8.62, 9.316], [3.622, 2.554, 5.894], [0.287, 4.751, 9.384], [4.377, 0.645, 11.816], [6.859, 8.505, 11.585], [6.201, 0.14, 6.22], [4.479, 6.776, 8.887], [9.684, 8.957, 12.051], [0.345, 1.192, 10.271], [4.22, 1.172, 8.539], [3.007, 1.112, 9.638], [7.399, 4.626, 5.283], [4.439, 8.884, 5.345], [8.222, 4.952, 7.73], [5.248, 6.187, 5.248], [5.554, 1.261, 9.437], [1.017, 6.368, 7.724], [5.783, 4.693, 5.666], [9.318, 7.638, 8.352], [10.424, 7.688, 12.659], [10.068, 4.16, 12.724], [2.344, 9.485, 11.055], [2.914, 0.504, 11.144], [8.867, 4.791, 13.636], [8.778, 4.847, 6.183], [6.55, 10.032, 11.177], [7.301, 9.563, 6.722], [8.658, 9.953, 5.944], [8.014, 2.465, 16.789], [5.841, 7.466, 12.169], [10.303, 7.266, 7.108], [6.519, 2.206, 11.766], [10.142, 0.188, 8.039], [4.367, 7.405, 7.413], [9.217, 4.165, 9.767], [7.586, 9.566, 8.325], [0.325, 8.695, 6.454], [10.347, 1.604, 8.806], [0.586, 2.57, 6.18], [9.372, 4.597, 11.315], [6.732, 8.081, 6.32], [9.52, 9.21, 10.435], [4.056, 7.831, 10.033], [8.487, 9.536, 20.536], [4.987, 6.813, 20.735], [1.488, 8.287, 22.121], [6.753, 5.566, 18.831], [3.229, 1.891, 22.545], [10.234, 0.45, 21.015], [4.98, 4.283, 20.538], [10.234, 5.699, 21.022], [3.212, 5.501, 18.866], [4.99, 8.286, 22.125], [10.095, 2.766, 18.424], [3.308, 2.119, 14.967], [6.735, 0.449, 21.022], [4.426, 0.093, 16.621], [6.733, 1.888, 22.55], [8.52, 5.128, 16.819], [10.237, 9.582, 22.488], [1.485, 6.812, 20.733], [4.996, 5.619, 16.806], [8.349, 3.869, 18.508], [1.484, 1.563, 20.729], [6.399, 0.972, 15.104], [8.481, 3.035, 22.126], [1.635, 9.547, 18.403], [3.222, 0.327, 18.889], [6.637, 3.038, 18.92], [5.066, 4.132, 18.468], [1.469, 0.28, 16.842], [1.482, 3.034, 22.122], [6.74, 9.582, 22.498], [1.5, 5.307, 16.884], [6.408, 8.546, 17.39], [3.237, 7.143, 22.545], [6.753, 3.546, 14.852], [6.754, 0.126, 18.898], [3.017, 6.68, 17.139], [10.174, 1.452, 16.824], [10.239, 6.473, 17.066], [10.234, 1.888, 22.546], [3.235, 5.699, 21.02], [8.486, 6.813, 20.734], [3.184, 1.654, 16.967], [1.434, 4.001, 18.428], [8.484, 1.566, 20.733], [6.953, 6.642, 16.995], [3.525, 8.331, 18.169], [3.239, 9.585, 22.496], [10.238, 7.14, 22.549], [10.13, 2.476, 15.154], [8.371, 9.535, 18.323], [4.992, 9.533, 20.54], [4.985, 1.562, 20.736], [1.478, 2.769, 16.791], [8.488, 8.286, 22.123], [6.734, 5.698, 21.023], [10.261, 5.331, 18.886], [8.715, 7.621, 17.799], [3.234, 0.449, 21.019], [6.725, 4.331, 22.499], [1.491, 9.534, 20.535], [3.323, 3.013, 18.495], [4.981, 3.037, 22.124], [8.856, 10.342, 16.594], [10.234, 10.397, 18.842], [4.991, 9.723, 18.288], [8.476, 4.285, 20.541], [6.739, 7.139, 22.55], [1.482, 4.284, 20.539], [4.507, 7.248, 13.705], [10.227, 4.331, 22.496], [3.23, 4.334, 22.496], [5.228, 2.829, 16.721], [2.998, 6.914, 15.137], [7.185, 9.406, 15.049], [8.677, 3.817, 15.301], [4.997, 5.319, 13.643], [4.555, 0.432, 14.597], [1.488, 7.056, 10.26], [8.886, 6.818, 13.921], [-0.141, 6.764, 15.163], [4.924, 4.268, 15.205], [6.711, 4.238, 12.531], [1.505, 3.055, 14.722], [0.992, 4.608, 13.35], [5.055, 9.064, 14.282], [1.172, 7.8, 17.588], [7.311, 7.08, 15.115], [1.343, 6.67, 13.814]]}, "run_times": ["melt and quench of 2 cells with the learned potential PET-MAD, 64 runs (160 atoms): 2,763 to 6,867 s each on 4 vCPUs (AMD EPYC).", "r²SCAN relaxation, 128 runs (160 atoms): 96 to 1,149 s each on 16 vCPUs (AMD EPYC, Intel Xeon).", "HSE06 single point, 4 runs (160 atoms): 396 to 776 s each on 16 vCPUs (AMD EPYC, Intel Xeon)."]}